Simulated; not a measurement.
{"formula": "Ti4CoNi", "space_group": "F-43m", "property": "relaxed structure and formation energy", "method": {"name": "r²SCAN", "program": "dft", "known_error": "On magnetic metals in our tests, it missed measured formation enthalpies by 0.08 eV per atom and volumes by 2% on average. Its competing phases and elements may have used any of our builds. Put on one zero, their energies agreed within 0.13 meV per atom in nine of ten, but about one magnetic run in fifty ended in another state."}, "notes": ["A learned potential took the relaxation's first steps, and DFT finished it. No distortion of lower symmetry was looked for, except any that an order of spins or orbitals brings, so the crystal may be unstable against one.", "The hull is built from a list of measured and predicted phases of these elements, in the same method. Most of those were relaxed by a learned potential and then loosely by DFT, which in a few left the potential's cell as it was.", "In our tests the cohesive energies of 22 transition metals missed by 0.4 eV per atom on average, and a compound carries its elements' errors in proportion.", "The states at the Fermi level are averaged over about 0.1 eV.", "A label such as Ti1 counts that element's sites, in the structure's order.", "The formation energy is relative to ω-Ti (lower in r²SCAN than its usual form), ferromagnetic fcc Co (lower in r²SCAN than its usual form) and ferromagnetic fcc Ni.", "The relaxed crystal is itself among the listed phases, one from the Materials Project.", "r²SCAN puts the magnetic metals Cr, Fe and Co too low in energy beside many of their compounds, so one that has been made can seem unstable, most of all where that element is among its competing phases. In our tests, the formation energies of CoSb, Co₂P, Zr₂Co, HfCo₂, FeGe, FeSi and Cr₃Si lay about 0.1 to 0.2 eV per atom above measured ones, but those of Pt's alloys with Cr or Fe (CrPt₃, FePt, FePt₃ and Fe₃Pt) lay about as far below."], "caution": "Some of these results are doubtful; see the notes after them.", "values": {"formation_energy_eV_per_atom": -0.255, "energy_above_hull_meV_per_atom": 21, "cohesive_energy_eV_per_atom": 4.94, "band_gap_eV": 0.0, "states_at_fermi_level_per_eV_per_atom": 0.86, "unenhanced_sommerfeld_coefficient_mJ_per_K2_per_mol_of_atoms": 2.03, "density_g_per_cm3": 5.83, "volume_Å3_per_atom": 14.66, "magnetic_order": "ferrimagnetic", "kind_of_order_is_decided_in_this_method": false, "net_moment_μB_per_formula_unit": 0.69, "dimensions_of_bonding": 3, "is_polar": false, "nearest_neighbours_Å": {"Ti–Co": 2.42, "Ti–Ni": 2.56}, "neighbours": {"Ti1": "3 Co at 2.44 Å, 3 Ni at 2.56 Å and 6 Ti (3 at 2.88 and 3 at 2.92 Å) [icosahedron]", "Ti2": "2 Ni at 2.61 Å, 2 Co at 2.87 Å and 10 Ti (2 at 2.88, 4 at 2.96 and 4 at 2.98 Å)", "Ti3": "2 Co at 2.42 Å (161° apart), 2 Ni at 2.89 Å and 10 Ti (2 at 2.92, 4 at 2.96 and 4 at 2.98 Å)", "Co": "9 Ti (3 at 2.42, 3 at 2.44 and 3 at 2.87 Å)", "Ni": "9 Ti (3 at 2.56, 3 at 2.61 and 3 at 2.89 Å) and 3 Ni at 2.73 Å [icosahedron]"}, "shortest_distances_of_other_pairs_Å": {"Co–Co": 3.14}, "lowest_mixture_of_other_formulas": [{"formula": "Ti2Ni", "space_group": "Fd-3m", "share_of_atoms": 0.5, "formation_energy_eV_per_atom": -0.28, "structure_is_from": "the Materials Project"}, {"formula": "TiCo", "space_group": "Pm-3m", "share_of_atoms": 0.333, "formation_energy_eV_per_atom": -0.408, "structure_is_from": "the Materials Project"}, {"formula": "Ti", "share_of_atoms": 0.167}], "energy_above_that_mixture_meV_per_atom": 21}, "structure": {"cell": {"a": 11.207}, "sites": [["Ti", "16e", 0.1174, 0.1174, 0.1174], ["Ti", "24f", 0.3132, 0, 0], ["Ti", "24g", 0.5633, 0.25, 0.25], ["Co", "16e", 0.9009, 0.9009, 0.9009], ["Ni", "16e", 0.3361, 0.3361, 0.3361]], "relaxed_in": "r²SCAN", "before_relaxation": {"source": "a calculated one from the Materials Project", "space_group": "F-43m", "cell": {"a": 11.211}, "sites": [["Ti", "16e", 0.1172, 0.1172, 0.1172], ["Ti", "24f", 0.3134, 0, 0], ["Ti", "24g", 0.5633, 0.25, 0.25], ["Co", "16e", 0.9008, 0.9008, 0.9008], ["Ni", "16e", 0.3361, 0.3361, 0.3361]]}}, "notes_on_the_results": {"notes": ["Another structure of this formula, one from OQMD in space group P4/mmm, lies 13 meV per atom below the crystal. That structure has a formation energy of −0.267 eV per atom and 14.4 Å³ per atom, and is listed with 6 atoms in its primitive cell. On its own mesh of k-points, that structure's gap is zero in r²SCAN.", "The magnetic order is undecided, since the lowest states are too close to rank with confidence. DFT often gives a metal weak moments that the real one lacks, so this one's may not be real."]}, "run_times": {"relaxation_and_ground_state": ["The learned potential PET-OMat, first guess at the structure, which DFT may not use (24 atoms): 8 s on 4 vCPUs (Intel Xeon).", "r²SCAN single point, 4 runs (24 atoms): from 25 s (3×3×3 k-mesh, spin-polarised) to 90 s (128 k-points, spin-polarised, light settings) on 4 vCPUs, summing to 4.0 min.", "r²SCAN single point, 10 runs: from 17 s (24 atoms, 5×5×5 k-mesh, spin-polarised, light settings) to 2.7 min (48 atoms, 64 k-points, spin-polarised, light settings) on 16 vCPUs, summing to 12 min.", "r²SCAN relaxation (24 atoms, 5×5×5 k-mesh, spin-polarised, 5 steps): 24 s on 16 vCPUs (AMD EPYC).", "r²SCAN single point with band energies (24 atoms, 7×7×7 k-mesh, bands at 47 k-points, spin-polarised): 41 s on 16 vCPUs (AMD EPYC).", "Together these used 3.6 vCPU-hours."]}}